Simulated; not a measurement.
{"formula": "C12H12CoN8", "space_group": "P2_1/c", "property": "magnetic ground state among collinear orders", "method": {"name": "r²SCAN+rVV10", "program": "dft", "known_error": "On insulators without a U in our tests, it told rightly whether a magnet has a net moment or is an antiferromagnet in 124 of 135, missed measured ordered moments by 0.4 μB on average, and gave an order to 9 of 22 that really have none. Its competing phases and elements may have used one too. Put on one zero, their energies agreed within 0.13 meV per atom in nine of ten, but about one magnetic run in fifty ended in another state."}, "notes": ["The moments are spins alone, and a site's is that within a sphere whose radius is about 0.4 of its atom's shortest bond.", "r²SCAN makes azides too stable beside N₂. So an azide can seem stable though the real one would release energy by giving off N₂.", "Without a U, the gap in r²SCAN+rVV10 of a compound with moments on an open d shell can be several times too narrow."], "caution": "Some of these results are doubtful; see the notes after them.", "values": {"magnetic_order": "antiferromagnetic", "kind_of_order_is_decided_in_this_method": true, "net_moment_μB_per_formula_unit": 0.0, "site_moments_μB": {"Co": [2.47, -2.47]}, "list_of_orders": [{"order": "the ground state's order (spins opposed in none of the Co–Co pairs at 5.40 Å, all at 5.84 Å and none at 11.19 Å)", "energy_meV_per_magnetic_atom": -12.3}, {"order": "spins opposed in none of the Co–Co pairs at 5.40 Å, all at 5.84 Å and all at 11.19 Å", "energy_meV_per_magnetic_atom": -11.6}, {"order": "spins opposed in none of the Co–Co pairs at 5.40 Å, half at 5.84 Å and half at 11.19 Å", "energy_meV_per_magnetic_atom": -7.4}, {"order": "spins opposed in all of the Co–Co pairs at 5.40 Å, half at 5.84 Å and half at 11.19 Å", "energy_meV_per_magnetic_atom": -7.4}, {"order": "parallel spins", "energy_meV_per_magnetic_atom": 0}]}, "structure": {"cell": {"a": 11.392, "b": 5.379, "c": 10.294, "beta": 108.43}, "sites": [["Co", "2a", 0, 0, 0], ["C", "4e", 0.2596, 0.171, 0.1946], ["C", "4e", 0.291, 0.1755, 0.8093], ["C", "4e", 0.325, 0.5505, 0.7007], ["C", "4e", 0.385, 0.2583, 0.4272], ["C", "4e", 0.4191, 0.6146, 0.8188], ["C", "4e", 0.4509, 0.0357, 0.4365], ["N", "4e", 0.0507, 0.7234, 0.675], ["N", "4e", 0.073, 0.7327, 0.7938], ["N", "4e", 0.0994, 0.7452, 0.4136], ["N", "4e", 0.1622, 0.2366, 0.0747], ["H", "4e", 0.1318, 0.0864, 0.5802], ["H", "4e", 0.1912, 0.2307, -0.0093], ["H", "4e", 0.2441, -0.0008, 0.8052], ["H", "4e", 0.301, 0.6738, 0.6127], ["H", "4e", 0.4074, 0.114, 0.0128], ["H", "4e", 0.4678, 0.7869, 0.8175]], "relaxed_in": "r²SCAN+rVV10", "starting_structure": "a measured one from the Crystallography Open Database"}, "ground_state": {"method": "r²SCAN+rVV10", "program": "dft", "energy_above_hull_meV_per_atom": 241}, "notes_on_the_results": {"notes": ["By their coarse meshes of k-points, the list's energies can be several meV off.", "Its volume ends 6% smaller than in the measured structure from which it began.", "Spins are parallel out to 5.38 Å, and opposed in all of the Co–Co pairs at 5.81 Å. The spins form alternating (1 0 −2) layers, 5.1 Å apart.", "This is the lowest state found from seven collinear starts. The list's distances and energies, per Co, are from rougher runs with fewer k-points, on the structure relaxed from parallel spins. With the two compared states relaxed and with the full k-points, this state lies 27 meV per Co below parallel spins. The list leaves out further states, from −1.0 up.", "This order ends lower than in the list, after a relaxation that strains the crystal by up to 1.3% and shifts atoms by up to 0.09 Å."]}}